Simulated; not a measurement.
{"formula": "K2AcPu3O12", "space_group": "C2/m", "property": "electric field gradients and quadrupole couplings", "method": {"name": "r²SCAN+U (U = 1 eV on Pu)", "program": "dft", "known_error": "In our tests on 74 crystals, none a known magnet or with a U, 83 quadrupole couplings lay typically 10% from the measured ones, but small ones can be far off, and in four salts with nearly degenerate d orbitals Fe's Mössbauer splittings were mostly 1.6 to 3 times too large."}, "notes": ["The gradients are for atoms at rest. Vzz is the tensor's principal value of largest size. A coupling is the size of eQVzz/h, for the isotope's tabulated quadrupole moment Q (Stone, IAEA, INDC(NDS)-0833, 2021). A site's number counts its element's sites in the structure's order.", "Spin–orbit coupling is left out, which can move the gradients at and beside Pu. In our tests it moved some heavy elements' by next to nothing, and Bi's in Bi₂Se₃ by over half.", "We haven't compared a gradient at Ac with measurement, so the known error doesn't cover it.", "The gradients are those of the magnetic state, whose order, uneven filling of the orbitals or slight distortion can give a site a gradient or an asymmetry that the structure's symmetry forbids. Where it makes a site's atoms differ, the largest is given. An NQR line leaves out the hyperfine field of that order, which would split it.", "The remaining notes are on the crystal's structure and ground state.", "With spin–orbit coupling a gap in r²SCAN+U is usually too narrow, so it needn't be nearer the real one than the gap without.", "r²SCAN+U can choose the wrong magnetic order, or give one to a crystal that really has none.", "With a U, an order of the f orbitals can distort a crystal far more than it really does."], "caution": "Some of these results are doubtful; see the notes after them.", "structure": {"cell": {"a": 12.001, "b": 8.027, "c": 7.117, "beta": 116.04}, "sites": [["K", "4i", 0.3843, 0, 0.6035], ["Ac", "2a", 0, 0, 0], ["Pu", "2c", 0, 0, 0.5], ["Pu", "4e", 0.25, 0.25, 0], ["O", "4i", 0.1384, 0, 0.4523], ["O", "4i", 0.2452, 0, 0.1115], ["O", "8j", 0.0676, 0.1774, 0.7379], ["O", "8j", 0.1503, 0.2966, 0.126]], "relaxed_in": "r²SCAN+U (U = 1 eV on Pu)", "starting_structure": "a calculated one from the Alexandria database"}, "values": {"sites": {"K": {"Vzz_1e21_V_per_m2": -0.41, "asymmetry": 0.14, "Vzz_axis": "at 68° to its shortest bond (to O)", "isotope": "39K", "quadrupole_coupling_size_MHz": 0.603, "highest_NQR_line_MHz": 0.303}, "Ac": {"Vzz_1e21_V_per_m2": -26.7, "asymmetry": 0.17}, "Pu1": {"Vzz_1e21_V_per_m2": null}, "Pu2": {"Vzz_1e21_V_per_m2": null}, "O1": {"Vzz_1e21_V_per_m2": 5.53, "asymmetry": 0.15, "isotope": "17O", "quadrupole_coupling_size_MHz": 3.42, "highest_NQR_line_MHz": 1.02}, "O2": {"Vzz_1e21_V_per_m2": -4.51, "asymmetry": 0.37, "isotope": "17O", "quadrupole_coupling_size_MHz": 2.79, "highest_NQR_line_MHz": 0.817}, "O3": {"Vzz_1e21_V_per_m2": 4.46, "asymmetry": 0.84, "isotope": "17O", "quadrupole_coupling_size_MHz": 2.76, "highest_NQR_line_MHz": 0.751}, "O4": {"Vzz_1e21_V_per_m2": 4.66, "asymmetry": 0.25, "isotope": "17O", "quadrupole_coupling_size_MHz": 2.89, "highest_NQR_line_MHz": 0.855}}}, "ground_state": {"method": "r²SCAN+U", "program": "dft", "energy_above_hull_meV_per_atom": 71, "magnetic_order": "ferrimagnetic", "kind_of_order_is_decided_in_this_method": false}, "notes_on_the_results": {"notes": ["In 10²¹ V/m², Vzz comes out as +105 (asymmetry 0.36) at Pu1 and +105 (asymmetry 0.52) at Pu2. That isn't given as a value, since the f shell may be partly filled, and this calculation can't be relied on for which of its orbitals are filled.", "Where the asymmetry is near 1, Vzz's sign and axis say little.", "The remaining notes are on the crystal's structure and ground state.", "The crystal's relaxation began in space group R-3m with 18 atoms in the primitive cell, and didn't keep that symmetry.", "The ground state's moments on plutonium are the spins alone, without the orbital moments that spin–orbit coupling brings. The real moments on plutonium, and their order, may be quite different, or they may vanish.", "The magnetic order is undecided, since the lowest states are too close to rank with confidence.", "The gap depends on the order: in r²SCAN+U and on the same k-points, another state, with opposed spins and no net moment, has a gap that is 0.12 eV wider.", "The electrons with a U may settle in several states, and this is the lowest that a search found in this cell."]}, "run_times": {"this_property": ["r²SCAN+U single point with electric field gradients (18 atoms, 144 k-points, spin-polarised): 1.8 min on 16 vCPUs (Intel Xeon)."]}}